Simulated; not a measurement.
{"formula": "Y3Ir3Zn", "space_group": "Cmcm", "property": "plasma frequency and Fermi velocity", "method": {"name": "r²SCAN", "program": "The DFT code and BoltzTraP2 26.3.1", "known_error": "In our tests on 28 metals, its plasma frequencies missed the measured ones by 13% in the median and were mostly too high, most of all in the magnets Fe and FeSn, at 1.7 and 2.6 times the measured."}, "notes": ["BoltzTraP2 interpolated the bands from 949 irreducible k-points. The sums over the Fermi surface are at 300 K, without spin–orbit coupling. The plasma frequency is Drude's, unscreened. All electrons are taken to have one mean free path λ, which isn't calculated. Correlations that make electrons heavier are left out."], "values": {"plasma_frequency_eV": 2.75, "rms_fermi_velocity_1e5_m_per_s": 3.33, "resistivity_times_mean_free_path_1e-16_ohm_m2": 23.2, "lowest_plasma_frequency_eV": 2.33, "highest_plasma_frequency_eV": 3.08, "resistivity_times_mean_free_path_along_best_axis_1e-16_ohm_m2": 18.0, "resistivity_times_mean_free_path_along_worst_axis_1e-16_ohm_m2": 33.0}, "structure": {"cell": {"a": 4.148, "b": 10.144, "c": 13.656}, "sites": [["Y", "4c", 0, 0.0164, 0.25], ["Y", "8f", 0, 0.3002, 0.1037], ["Ir", "4c", 0, 0.734, 0.25], ["Ir", "8f", 0, 0.4094, 0.5903], ["Zn", "4a", 0, 0, 0]], "relaxed_in": "r²SCAN", "starting_structure": "a calculated one from the Alexandria database"}, "ground_state": {"method": "r²SCAN", "program": "dft", "energy_above_hull_meV_per_atom": 12, "magnetic_order": "none"}, "notes_on_the_results": {"notes": ["The plasma frequency is 3.08 eV along a, 2.81 along c and 2.33 along b, with a root mean square of 2.75. On their own k-mesh, these sums have 0.54 states per eV and atom at the Fermi level.", "The resistivity times λ is 18.0 × 10⁻¹⁶ Ω m² along a, 22.9 along c and 33.0 along b, with a harmonic mean of 23.2."]}, "run_times": {"this_property": ["r²SCAN single point with band energies, 7 runs (14 atoms, 160 k-points): from 12 s (bands at 60 k-points) to 54 s (bands at 949 k-points) on 16 vCPUs (AMD EPYC), summing to 3.6 min.", "BoltzTraP2, band interpolation and Boltzmann transport, 4 runs (14 atoms, 9 bands): from 3 s (60 irreducible k-points) to 5 s (949 irreducible k-points) on 4 vCPUs (Intel Xeon), summing to 15 s.", "Together these used 58 vCPU-minutes."]}}